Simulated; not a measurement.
{"formula": "Fe2NiRh", "space_group": "Cmmm", "property": "magnetocrystalline anisotropy and orbital moments", "method": {"name": "r²SCAN with spin–orbit coupling, in the projected form, by second variation, summed by tetrahedra, without the spins' canting", "program": "dft", "known_error": "On 20 ferromagnetic metals in our tests, given their measured structures and orders, it had the measured easy direction for 16 and the anisotropy constant within a factor of two for 10, but another order can reverse its sign. r²SCAN has no unique form for spins that can tilt. On 60 random magnets with small cells, in the DFT code but with smearing, older PAW data and coarser k-meshes, the spin–orbit part in its multicollinear form, which we trust less, differed from the projected form's by a median of 21%, and had the other sign for 6."}, "notes": ["The anisotropy is for 0 K, and includes the dipolar energy. We haven't tested the orbital moments against measurements.", "The remaining notes are on the crystal's structure and ground state.", "r²SCAN puts the magnetic metals Cr, Fe and Co too low in energy beside many of their compounds, so one that has been made can seem unstable, most of all where that element is among its competing phases.", "r²SCAN can give a metal moments that are too large, or that the real one lacks, and can choose the wrong order."], "caution": "Some of these results are doubtful; see the notes after them.", "structure": {"cell": {"a": 5.423, "b": 6.683, "c": 2.764}, "sites": [["Fe", "4e", 0.25, 0.25, 0], ["Ni", "2c", 0.5, 0, 0.5], ["Rh", "2d", 0, 0, 0.5]], "relaxed_in": "r²SCAN", "starting_structure": "a calculated one from the Alexandria database"}, "values": {"anisotropy_constant_MJ_per_m3": 0.043, "anisotropy_energy_meV_per_magnetic_atom": 0.0045, "easy_axis": "a", "hard_axis": "b", "direction_is_clear_of_the_k_point_error": false, "spin_magnetisation_T": 1.84, "orbital_moments_μB": {"spins along a": {"Fe": 0.059, "Ni": 0.052, "Rh": 0.048}, "spins along c": {"Fe": 0.062, "Ni": 0.048, "Rh": 0.049}}}, "ground_state": {"method": "r²SCAN", "program": "dft", "energy_above_hull_meV_per_atom": 89, "magnetic_order": "ferromagnetic"}, "notes_on_the_results": {"notes": ["Spin–orbit coupling is added to the collinear state by second variation. In r²SCAN the spin moments within atomic spheres are Fe 3.24, Ni 0.90, Rh 0.83 μB. The magnetic atoms are taken to be those of Fe and Ni.", "The easiest direction comes out as a. Spins along c cost 0.0045 meV per magnetic atom more, and along b, the hardest, 0.0276. The barrier between the first two is K = 0.043 MJ/m³, to within about 0.031 from the k-points and how they are summed. K is too near its error, so which direction is easier isn't settled.", "In meV per magnetic atom, the energy along c less that along a is made of +0.0037 from spin–orbit coupling in second variation with smearing, −0.0015 from removing the smearing and +0.0023 from the dipolar fields between the atoms (without a sample's shape). Half the change in each element's spin–orbit energy is Fe −0.0143, Ni −0.0355, Rh +0.0548. That splits what two elements cause together equally between them, and would add up to the first part if second order were exact.", "Orbital moments are means over a site's atoms, projected on orthogonalised (Löwdin) atomic orbitals, in second variation, and positive where parallel to the atom's spin.", "The anisotropy field 2|K|/M would be 0.059 T and the hardness 0.13, but no field, magnetic hardness or energy product is given as a value, since K's sign isn't settled.", "The elements' parts nearly cancel, so second variation may be far off a self-consistent result.", "The dipolar part is summed over the spin density of the run without spin–orbit coupling. It leaves out each atom's field on itself, taking an atom to be all the points that lie nearest to it.", "In its projected form, r²SCAN sees the spin density only along the direction that is being tested, so a tilt of the spins away from that direction has no exchange field. Symmetry lets the spins cant when they lie along some of these directions. The projected form leaves out the energy of that canting, which can exceed the whole anisotropy, and reverse its sign.", "By the DFT code's own check, second variation's spin–orbit part may be off even in sign, through terms of higher order in the coupling or too coarse a k-mesh.", "The finest k-mesh has 8,000 points. The directions' energies are summed on it by tetrahedra, which have no smearing but converge more slowly with the k-mesh. The density, the spin and orbital moments and the elements' shares have a Gaussian smearing of 0.1 eV. The PAW data and the cutoff, of 561 eV, are the defaults of the DFT code.", "The remaining notes are on the crystal's structure and ground state.", "The ground state leaves out spin–orbit coupling, which is strong on Rh, and can change or remove the moments, and with them the order and any gap."]}, "run_times": {"this_property": ["r²SCAN single point (4 atoms, 1,000 k-points, spin-polarised): 15 s on 4 vCPUs (Intel Xeon).", "NumPy and SciPy, dipolar sum over the spin density: 1 s on 4 vCPUs (Intel Xeon).", "r²SCAN single point with force-theorem magnetic anisotropy, continued from the converged state (4 atoms, 1,000 k-points, 8,000-point k-mesh for the non-self-consistent bands, spin-polarised): 2.2 min on 4 vCPUs (Intel Xeon).", "Together these used 9.7 vCPU-minutes."]}}